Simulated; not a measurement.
{"formula": "Tl2AgAuTe2", "space_group": "P-6m2", "property": "relaxed structure and formation energy", "method": {"name": "r²SCAN+rVV10", "program": "our DFT code"}, "notes": ["A learned potential took the relaxation's first steps, and DFT finished it. No distortion of lower symmetry was looked for, except any that an order of spins or orbitals brings, so the crystal may be unstable against one.", "The values with spin–orbit coupling rest on a further run, with no atom moved. All the others leave it out. In our tests on six compounds, our DFT code and VASP differed by 0.01 eV per atom on average in the coupling's effect on the formation energy.", "The hull is built from a list of measured and predicted phases of these elements, in the same method. Most of those were relaxed by a learned potential and then loosely by DFT, which in a few left the potential's cell as it was.", "In our tests the cohesive energies of 22 transition metals missed by 0.4 eV per atom on average, and a compound carries its elements' errors in proportion.", "Without spin–orbit coupling, which lowers free atoms of Tl, Pb, Bi and Po, the cohesive energy is too high.", "A label such as Te1 counts that element's sites, in the structure's order.", "The formation energy is relative to hcp Tl, fcc Ag, fcc Au and trigonal Te.", "Our list of phases has no other structure of this formula, so none was compared.", "r²SCAN+rVV10 puts Cu's and Ag's filled d levels too high, so such a compound's gap is typically 0.6 to 1.1 eV too narrow, and can close."], "caution": "Some of these results are doubtful; see the notes after them.", "structure": {"cell": {"a": 4.729, "c": 9.039}, "sites": [["Tl", "2g", 0, 0, 0.2495], ["Ag", "1c", "1/3", "2/3", 0], ["Au", "1f", "2/3", "1/3", 0.5], ["Te", "1d", "1/3", "2/3", 0.5], ["Te", "1e", "2/3", "1/3", 0]], "relaxed_in": "r²SCAN+rVV10", "before_relaxation": {"source": "a calculated one from the Open Quantum Materials Database", "space_group": "P-6m2", "cell": {"a": 4.767, "c": 9.57}, "sites": [["Tl", "2g", 0, 0, 0.2495], ["Ag", "1c", "1/3", "2/3", 0], ["Au", "1f", "2/3", "1/3", 0.5], ["Te", "1d", "1/3", "2/3", 0.5], ["Te", "1e", "2/3", "1/3", 0]]}}, "values": {"formation_energy_eV_per_atom": -0.205, "energy_above_hull_meV_per_atom": 22, "cohesive_energy_eV_per_atom": 2.99, "band_gap_eV": 0.0, "states_at_fermi_level_per_eV_per_atom": 0.012, "unenhanced_sommerfeld_coefficient_mJ_per_K2_per_mol_of_atoms": 0.03, "density_g_per_cm3": 9.19, "volume_Å3_per_atom": 29.18, "magnetic_order": "none", "formation_energy_with_spin_orbit_eV_per_atom": -0.154, "band_gap_with_spin_orbit_eV": 0.0, "states_at_fermi_level_with_spin_orbit_per_eV_per_atom": 0.004, "dimensions_of_bonding": 3, "is_polar": false, "nearest_neighbours_Å": {"Ag–Te": 2.73, "Au–Te": 2.73, "Tl–Ag": 3.54}, "neighbours": {"Tl": "3 Ag at 3.54 Å, 6 Te (3 at 3.54 and 3 at 3.55 Å) and 3 Au at 3.55 Å [TlTe₆ octahedron, angles 84 to 96°]", "Ag": "3 Te at 2.73 Å and 6 Tl at 3.54 Å [AgTe₃ trigonal plane]", "Au": "3 Te at 2.73 Å and 6 Tl at 3.55 Å [AuTe₃ trigonal plane]", "Te1": "3 Au at 2.73 Å and 6 Tl at 3.55 Å [TeAu₃ trigonal plane]", "Te2": "3 Ag at 2.73 Å and 6 Tl at 3.54 Å [TeAg₃ trigonal plane]"}, "lowest_mixture_of_other_formulas": [{"formula": "TlAgTe", "space_group": "Pnma", "share_of_atoms": 0.486, "formation_energy_eV_per_atom": -0.243, "structure_is_from": "the Materials Project"}, {"formula": "Tl2Au4Te3", "space_group": "Pmmn", "share_of_atoms": 0.343, "formation_energy_eV_per_atom": -0.164, "structure_is_by_analogy": true}, {"formula": "Tl5Te3", "space_group": "I4/mcm", "share_of_atoms": 0.152, "formation_energy_eV_per_atom": -0.338, "structure_is_from": "the Materials Project"}, {"formula": "AgAu3", "space_group": "Pm-3m", "share_of_atoms": 0.019, "formation_energy_eV_per_atom": -0.059, "structure_is_from": "the Materials Project"}], "energy_above_that_mixture_meV_per_atom": 22}, "notes_on_the_results": {"notes": ["The states at the Fermi level are averaged over about 0.1 eV. The mesh of k-points doesn't resolve so few, so they and the Sommerfeld coefficient are only rough.", "Through its 6 Te, Tl shares faces with 2 Tl, edges with 6 Tl, 3 Ag and 3 Au, and corners with 12 Tl (Tl–Te–Tl 135°), 3 Ag and 3 Au. Through its 3 Te, Ag shares edges with 6 Tl, and corners with 6 Tl and 6 Ag (Ag–Te–Ag 120°). Through its 3 Te, Au shares edges with 6 Tl, and corners with 6 Tl and 6 Au (Au–Te–Au 120°).", "No lower state came from starting with parallel spins.", "Any gap is under 0.05 eV, as the valence and conduction bands touch or nearly do.", "With spin–orbit coupling any gap is at most 0.05 eV."], "on_the_method": {"known_error": "On compounds with a large volume per atom in our tests, it missed measured formation enthalpies by 0.06 eV per atom and volumes by 1.7% on average. Its competing phases and elements may have used any of our builds. Put on one zero, their energies agreed within 0.13 meV per atom in nine of ten, but about one magnetic run in fifty ended in another state."}}, "run_times": {"relaxation_and_ground_state": ["The learned potential PET-MAD, first guess at the structure, which DFT may not use (6 atoms): 17 s on 4 vCPUs (Intel Xeon).", "Our DFT code, r²SCAN+rVV10 single point, 4 runs (6 atoms): from 8 s (256 k-points, light settings) to 25 s (256 k-points, spin-polarised, light settings) on 4 vCPUs, summing to 57 s.", "Our DFT code, r²SCAN+rVV10 relaxation (6 atoms, 256 k-points, 6 steps): 20 s on 4 vCPUs (Intel Xeon).", "Our DFT code, r²SCAN+rVV10 relaxation (6 atoms, 726 k-points, 5 steps): 15 s on 16 vCPUs (AMD EPYC).", "Our DFT code, r²SCAN+rVV10 single point with band energies, 2 runs (6 atoms, 405 k-points): 8 s (bands at 128 k-points) and 12 s (bands at 372 k-points) on 16 vCPUs (AMD EPYC).", "Our DFT code, r²SCAN+rVV10 single point with band energies (6 atoms, 405 k-points, bands at 3 k-points): 9 s on 4 vCPUs (AMD EPYC).", "Our DFT code, r²SCAN+rVV10 single point with density of states (6 atoms, 144 k-points, 1,152-point k-mesh for the density of states): 28 s on 4 vCPUs (Intel Xeon).", "Our DFT code, r²SCAN+rVV10+SOC single point with density of states (6 atoms, 144 k-points, 1,152-point k-mesh for the density of states): 51 s on 16 vCPUs (AMD EPYC).", "Our DFT code, r²SCAN+rVV10+SOC single point with band energies, 2 runs (6 atoms, 144 k-points): 8 s (bands at 9 k-points) and 11 s (with a search for the band edges over many further k-points) on 16 vCPUs (AMD EPYC).", "Together these used 37 vCPU-minutes."]}}